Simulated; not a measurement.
{"formula": "Sc2Mg2Ag", "space_group": "I4/mmm", "property": "surface energy and work function", "of": {"face": "(1 0 1)", "terminations": ["Mg, with Ag at 0.67 Å beneath it as cut", "Sc, with Sc at 0.60 Å beneath it as cut"]}, "method": {"name": "r²SCAN on a slab", "program": "dft", "known_error": "In our r²SCAN tests, work functions were 0.2 eV too low on average and up to 0.7 (37 faces of 16 crystals), and five elements' mean surface energies within 21% of measurement; compounds' are untested."}, "notes": ["The surface stress is rough: in our test on one face of a metal, it went from 0.8 to 1.9 N/m with the mesh and the thickness.", "The slab's two sides differ, so its energy and stress are their means, and any pair of numbers is in the order of the terminations.", "The slab is bare and stoichiometric. A learned potential (PET-OMat) chose its cut and starting positions, from which r²SCAN relaxed it, with its middle held. A reconstruction may have been missed, and no other thickness was tried."], "structure": {"cell": {"a": 3.417, "c": 18.806}, "sites": [["Sc", "4e", 0, 0, 0.4113], ["Mg", "4e", 0, 0, 0.2007], ["Ag", "2a", 0, 0, 0]], "relaxed_in": "r²SCAN", "starting_structure": "a calculated one from the Alexandria database", "slab": {"atoms": 25, "thickness_A": 16.8, "surface_cell": {"a": 3.42, "b": 9.71, "gamma": 100.1}}}, "values": {"mean_surface_energy_J_per_m2": 1.27, "work_function_eV": [3.75, 3.28], "mean_tensile_surface_stress_averaged_over_directions_N_per_m": 1.2, "outer_atoms_move_out_from_slab_middle_A": [{"Mg": -0.13}, {"Sc": -0.21}]}, "ground_state": {"method": "r²SCAN", "program": "dft", "energy_above_hull_meV_per_atom": 17, "magnetic_order": "none"}, "notes_on_the_results": {"notes": ["The cut breaks 12.2 Mg–Mg (3.04 to 3.42 Å), 12.2 Sc–Ag (2.94 Å), 12.2 Sc–Mg (3.21 Å), 6.1 Sc–Sc (3.42 Å) and 3.1 Ag–Ag (3.42 Å) bonds per nm², for the two new faces together.", "Another cut of this face gives 1.2 J/m², as the mean of its two sides.", "Another cut of this face gives 1.2 J/m²."]}, "run_times": {"this_property": ["The learned potential PET-OMat, first guess at the structure, which DFT may not use (5 atoms): 10 s on 4 vCPUs (Intel Xeon).", "The learned potential PET-OMat, screening and relaxations of candidate slabs, 3 runs (at most 112 atoms): from 30 s (1 face) to 2.4 min (14 faces) on 16 vCPUs, summing to 3.5 min.", "r²SCAN relaxation in a fixed cell (10 atoms, 121 k-points, cell with vacuum, 3 steps): 15 s on 4 vCPUs (Intel Xeon 6975P-C).", "r²SCAN relaxation in a fixed cell, 5 runs (cell with vacuum): from 49 s (25 atoms, 44 k-points, 4 steps) to 2.9 min (25 atoms, 44 k-points, 5 steps) on 16 vCPUs, summing to 9.0 min.", "r²SCAN single point, 4 runs: from 27 s (10 atoms, 256 k-points, cell with vacuum) to 97 s (5 atoms, 1,760 k-points) on 4 vCPUs (Intel Xeon), summing to 4.4 min.", "r²SCAN single point, 7 runs: from 29 s (10 atoms, 1,056 k-points) to 2.2 min (25 atoms, 96 k-points, cell with vacuum) on 16 vCPUs, summing to 9.4 min.", "Together these used 6.2 vCPU-hours.", "These runs were for 6 cuts of its faces together."]}}